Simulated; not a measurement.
{"formula": "La3NiCu3", "space_group": "C2/m", "property": "electric field gradients and quadrupole couplings", "method": {"name": "r²SCAN", "program": "our DFT code", "known_error": "In our tests on 74 crystals, 83 quadrupole couplings of various elements lay typically 10% from the measured ones, and within 25% four times in five, though small ones can be far off."}, "notes": ["The gradients are for atoms at rest. Vzz is the tensor's principal value of largest size. A coupling is the size of eQVzz/h, for the isotope's tabulated quadrupole moment Q (Stone, IAEA, INDC(NDS)-0833, 2021). A site's number counts its element's sites in the structure's order.", "The gradient at Ni is less sure than the known error says. In our repeats of gradients over 0.3 × 10²¹ V/m² that passed our other checks, our DFT code's and VASP's sizes differed by over a quarter at 17 of 48 sites of Ni and 12 of 44 of Ir, against 4% of all others.", "At La1, La2, La3 and Ni, a coarser mesh of k-points may change the gradient by up to a quarter, or by 0.04 × 10²¹ V/m² where it is small."], "caution": "Some of these results are doubtful; see the notes after them.", "structure": {"cell": {"a": 10.739, "b": 4.011, "c": 15.708, "beta": 109.81}, "sites": [["La", "4i", 0.0848, 0, 0.404], ["La", "4i", 0.1023, 0, 0.9222], ["La", "4i", 0.2635, 0, 0.2368], ["Ni", "4i", 0.2346, 0, 0.6282], ["Cu", "4i", 0.3878, 0, 0.4429], ["Cu", "4i", 0.3985, 0, 0.9224], ["Cu", "4i", 0.4425, 0, 0.7654]], "relaxed_in": "r²SCAN", "starting_structure": "a calculated one from the Alexandria database"}, "values": {"sites": {"La1": {"Vzz_1e21_V_per_m2": 2.75, "asymmetry": 0.59, "isotope": "139La", "quadrupole_coupling_size_MHz": 13.7, "highest_NQR_line_MHz": 2.83}, "La2": {"Vzz_1e21_V_per_m2": 5.79, "asymmetry": 0.79, "isotope": "139La", "quadrupole_coupling_size_MHz": 28.8, "highest_NQR_line_MHz": 5.76}, "La3": {"Vzz_1e21_V_per_m2": -6.62, "asymmetry": 0.94, "isotope": "139La", "quadrupole_coupling_size_MHz": 33.0, "highest_NQR_line_MHz": 6.4}, "Ni": {"Vzz_1e21_V_per_m2": -5.61, "asymmetry": 0.89, "isotope": "61Ni", "quadrupole_coupling_size_MHz": 22.0, "highest_NQR_line_MHz": 12.3}, "Cu1": {"Vzz_1e21_V_per_m2": 6.32, "asymmetry": 0.26, "Vzz_axis": "at 87° to its shortest bond (to Ni)", "isotope": "63Cu", "quadrupole_coupling_size_MHz": 33.6, "highest_NQR_line_MHz": 17.0}, "Cu2": {"Vzz_1e21_V_per_m2": -5.16, "asymmetry": 0.32, "Vzz_axis": "at 27° to its shortest bond (to Cu)", "isotope": "63Cu", "quadrupole_coupling_size_MHz": 27.4, "highest_NQR_line_MHz": 13.9}, "Cu3": {"Vzz_1e21_V_per_m2": -5.72, "asymmetry": 0.27, "Vzz_axis": "at 26° to its shortest bond (to Ni)", "isotope": "63Cu", "quadrupole_coupling_size_MHz": 30.4, "highest_NQR_line_MHz": 15.4}}}, "ground_state": {"method": "r²SCAN", "program": "our DFT code", "energy_above_hull_meV_per_atom": 12, "magnetic_order": "none"}, "notes_on_the_results": {"notes": ["By Löwdin's projections, Cu1's d orbitals hold 9.72 electrons, and dxy + dx²−y² − (dxz + dyz)/2 − dz² is 0.00, with z along the axis of Vzz; Cu2's d orbitals hold 9.69 electrons, and dxy + dx²−y² − (dxz + dyz)/2 − dz² is −0.01, with z along the axis of Vzz; Cu3's d orbitals hold 9.70 electrons, and dxy + dx²−y² − (dxz + dyz)/2 − dz² is 0.00, with z along the axis of Vzz. These counts move charge from anions to cations, so they compare only between sites with like neighbours, and to about 0.03 electron. A positive imbalance makes Vzz more positive, but uneven p orbitals, which aren't counted, often outweigh it.", "Where the asymmetry is near 1, Vzz's sign and axis say little."]}, "run_times": {"this_property": ["Our DFT code, r²SCAN single point with electric field gradients, 2 runs (14 atoms): 35 s (288 k-points) and 78 s (756 k-points) on 16 vCPUs (AMD EPYC).", "Our DFT code, r²SCAN single point (14 atoms, 288 k-points): 50 s on 16 vCPUs (AMD EPYC).", "Together these used 43 vCPU-minutes."]}}